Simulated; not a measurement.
{"property": "capture of carriers at a defect's level", "host": "α-quartz SiO₂", "formula": "SiO2", "space_group": "P3_221", "defect": "Zr on a site of Si next to an interstitial Cu", "symbol": "Zr_Si–Cu_i", "level": "(0/-1)", "method": "Every value is calculated by DFT, and not measured, in our plane-wave PAW DFT code. Each is under its method's name: the screened hybrid HSE06; DD-r²SCAN, which is r²SCAN with a share of 1/ε∞ = 0.417 of unscreened exact exchange; the middle-range hybrid HISS; or plain r²SCAN, whose gap is too narrow. The cell has 144 sites, on r²SCAN's lattice, with one mean-value k-point and smooth cutoffs centred on 510 eV (HSE06 and HISS) and 540 eV (DD-r²SCAN and r²SCAN). Each charge's start came from a search of many sites, shapes and spins in r²SCAN and HSE06, on an earlier build. HSE06 relaxed those starts. To find two states that a downhill path joins, one charge's structure is then given the other charge and relaxed. Each method relaxed both states at those spins, and followed each along the line through the minima, with closed shells kept unpolarised. Lower electronic states were searched for at both minima's structures, and not at the other points. The points take a looser SCF tolerance than the default, which moved a test's energy by under 0.2 meV. Where the carrier leaves its orbital on the defect, the difference of the two curves is extended as a straight line. Levels have Kumagai and Oba's correction (Phys. Rev. B 89, 195205), and count from that method's own band edges. The ions beyond the cell are added, as a second vibration that a point charge displaces, to the relaxation energies, Huang–Rhys factors, light, barriers and cross-sections. Cross-sections follow Alkauskas, Yan and Van de Walle (Phys. Rev. B 90, 075202), on each method's anharmonic curves. All take HSE06's electron–phonon coupling with the bands within 26 meV of the edge, uncorrected for the cell's charge, and a point charge's Sommerfeld factor at HSE06's harmonic mean mass. That analysis is by our own code. There is no spin–orbit coupling, dispersion term, vibrational entropy or narrowing of the gap by vibrations.", "lab_check": {"result": "This kind missed most of the marks that were set before it was compared with measurements. Only its levels passed. The figures are HSE06's, mostly for Si, Ge and GaN, and no gate oxide or silicon nitride was checked.", "levels": "Passed in HSE06 and DD-r²SCAN, and missed in the other two. 55 of 57 were found, and missed by 0.13 eV on average (10% of the gap), and by up to 0.67. DD-r²SCAN's missed by 0.13, HISS's by 0.18 and r²SCAN's by 0.28. Differences within a host missed by 0.14 eV, which is 90% of their mean size, though those over 0.2 eV had the right sign in 93% of pairs. The only three in oxides (Ga₂O₃ and ZnO) were all about 0.4 eV too shallow (34 to 71% of their depth). HSE06's gaps of GaN and AlN are 8% too narrow, and the other hybrids' 5 to 16% too wide. Oxides' gaps may be further off.", "relaxation_energies": "Missed. 20 were too large by 0.17 eV on average (53% of the measured mean), as an offset and not a factor, and the other hybrids' were larger still. In GaN about 0.07 eV of that comes from how the measured ones are defined. Changes within a host were good to 28%, and those over 0.1 eV had the right sign in 96% of pairs. Ten phonon energies were 37% too low, largely as they leave out the ions beyond the cell.", "light": "Missed. All 16 energies were too low, by 0.45 eV on average (17%; DD-r²SCAN's missed by 12% and HISS's by 11%) and by up to 1.3 in ZnO, though changes over 0.2 eV within a host all had the right sign. Ten widths in GaN were within 11% on average, but their order was unreliable.", "cross_sections": "Missed badly. 30 of 44 got a value. The 16 that release under three times their relaxation energy were off by a median factor of 10, and by up to 10⁵. The other 14 were off by a median factor of about 6,000, and by up to 10¹⁰ or more, nearly all too low, as were all 7 at attractive centres.", "barriers": "Missed. The cross-sections' own had a value for only 11, which missed by 0.02 eV on average, or as much as their size. Of the 16 classical barriers on the curves, 8 were under 0.1 eV, and the rest were 0.12 to 2.3 eV. So a high barrier or a small cross-section here doesn't show that the real capture is slow."}, "known_error": "A random sample, of 69 levels of 25 defects, was repeated in HSE06 in a cell about twice as large, at one k-point. In gaps over 2 eV the levels moved by 0.3% of the gap on average, the relaxation energies by 1.5% of their mean and the barriers by 5% of theirs. In narrower gaps those were 1.3%, 7% and 27%, the last mostly in a few cases. Cross-sections typically moved under twofold, but at worst by over 10⁵ (in Ge). By the later, fuller set of those repeats, about one in nine distances between the minima, and one in seven Huang–Rhys factors, moved by 10% or more. Searching 26 crossings in all coordinates changed their barriers by about 20% of their mean, and lowered 5 by over 0.1 eV. In a small cell, VASP's HSE06 repeated 172 sums of the two relaxation energies to 0.3% of their mean in the wider gaps, and to 0.5% in the narrower. In one more it ended in another electronic state, and was 55% higher. A barrier that rests on an extended curve is rough. Searching 61 defects again, with three times the random moves, found a lower state at 7 of their 183 stable charges (4%).", "definitions": "Q is the mass-weighted distance along the straight line from the higher charge's minimum (x = 0) to the lower's (x = 1). A charge's relaxation energy is its energy at the other's structure above its own minimum. Its phonon energy is from the cell's curvature along Q about that minimum, and its Huang–Rhys factor counts the phonons in its relaxation. A barrier on the curves is the least classical energy at which the two states meet, with the carrier at its band's edge. Tunnelling or a crossing off the line can make a real activation energy far lower, and a repulsive centre's field adds to it. Marcus's is (released − λ)²/4λ, for the mean relaxation energy λ, where the two are within twofold. A capture is inverted if it releases more than the final charge's relaxation energy. Light's energies are vertical ones, between the level and that band's edge. They're given where they lie in the gap and both charges keep the carrier on the defect, and don't show that it glows. A width is at half height, for a Gaussian. It takes one vibration along the line for all those in the cell, and so is narrower than they would give wherever soft and stiff ones both take part. A cross-section is for direct capture by many phonons alone, into one final structure, and is the coefficient over √(3kT/m), with the density-of-states mass. It leaves out capture through excited or hydrogen-like states, other vibrations, Auger capture and light, so a real one can be far larger. The carrier is taken to be in its band, though many oxides trap holes by themselves. A host's atom between the sites, with an empty site beside it, has sometimes just swung aside by about 1 Å, with its bonds whole. A small v is a vacancy.", "notes_with_values_in_HSE06_unless_they_name_another_method": ["Some of these results are doubtful; see the notes after them."], "band_gap_eV": {"HSE06": 7.82, "DD-r²SCAN": 10.58, "HISS": 8.97, "r²SCAN": 6.61}, "level_above_valence_band_eV": {"HSE06": 6.09, "DD-r²SCAN": 8.01, "HISS": 6.92, "r²SCAN": 5.09}, "distance_between_the_minima_u½Å": {"HSE06": 3.69, "DD-r²SCAN": 4.33, "HISS": 4.69, "r²SCAN": 5.11}, "longest_move_of_an_atom_Å": {"HSE06": 0.39, "DD-r²SCAN": 0.44, "HISS": 0.49, "r²SCAN": 0.51}, "part_of_each_relaxation_energy_from_ions_beyond_the_cell_eV": 0.33, "states": [{"charge": 0, "net_spin_μB": 1, "structure_in_HSE06": "One Zr lies on a 4-fold site of Si, with 4 O at 1.94 to 2.00 Å and 1 Cu at 2.61 Å. One Cu lies between the sites, with 4 O at 2.12 to 2.69 Å, 1 Zr at 2.61 Å and 1 Si at 2.75 Å. Those two atoms are 2.61 Å apart.", "relaxation_energy_eV": {"HSE06": 1.22, "DD-r²SCAN": 1.24, "HISS": 1.24, "r²SCAN": 1.2}, "phonon_energy_meV": {"HSE06": 24, "DD-r²SCAN": 21, "HISS": 20, "r²SCAN": 19}, "Huang_Rhys_factor": {"HSE06": 40.0, "DD-r²SCAN": 46.0, "HISS": 49.0, "r²SCAN": 49.0}}, {"charge": -1, "net_spin_μB": 0, "structure_in_HSE06": "One Zr lies on a 4-fold site of Si, with 4 O at 1.97 to 2.03 Å and 1 Cu at 2.52 Å. One Cu lies between the sites, with 4 O at 2.26 to 2.87 Å, 1 Zr at 2.52 Å and 1 Si at 2.81 Å. Those two atoms are 2.52 Å apart.", "relaxation_energy_eV": {"HSE06": 1.3, "DD-r²SCAN": 1.43, "HISS": 1.5, "r²SCAN": 1.43}, "phonon_energy_meV": {"HSE06": 25, "DD-r²SCAN": 23, "HISS": 22, "r²SCAN": 20}, "Huang_Rhys_factor": {"HSE06": 41.0, "DD-r²SCAN": 51.0, "HISS": 56.0, "r²SCAN": 57.0}}], "electron_capture": {"reaction": "Zr_Si–Cu_i(0) + e⁻ → Zr_Si–Cu_i(-1)", "centre": "neutral", "energy_released_eV": {"HSE06": 1.73, "DD-r²SCAN": 2.57, "HISS": 2.05, "r²SCAN": 1.51}, "barrier_rests_on_an_extended_curve_in": "r²SCAN", "barrier_on_the_curves_eV": {"HSE06": 0.04, "HISS": 0.05, "r²SCAN": 0.0}, "Marcus's_barrier_eV": {"HSE06": 0.04, "DD-r²SCAN": 0.28, "HISS": 0.08, "r²SCAN": 0.01}, "emitted_light_eV": {"HSE06": 0.43, "DD-r²SCAN": 1.14, "HISS": 0.55, "r²SCAN": 0.08}, "its_width_at_0_K_eV": {"DD-r²SCAN": 0.6}, "absorbed_light_that_frees_the_carrier_eV": {"HSE06": 2.95, "DD-r²SCAN": 3.8, "HISS": 3.29, "r²SCAN": 2.72}, "direct_multiphonon_cross_section_at_300_K_cm²": {"HSE06": 2.9e-14, "DD-r²SCAN": 5.4e-16, "HISS": 3e-14}, "its_range_among_the_hybrids_in_decades": 1.7, "in_HSE06": {"coupling_eV_per_u½Å": 0.061, "coupling_taken_at": "Zr_Si–Cu_i(-1)", "Sommerfeld_factor_at_300_K": 1.0, "coefficient_at_300_K_cm³_per_s": 4.9e-07, "cross_section_cm²": {"150 K": 3.3e-14, "450 K": 2.8e-14}, "its_activation_energy_near_300_K_eV": 0.0}}, "hole_capture": {"reaction": "Zr_Si–Cu_i(-1) + h⁺ → Zr_Si–Cu_i(0)", "centre": "attractive", "energy_released_eV": {"HSE06": 6.09, "DD-r²SCAN": 8.01, "HISS": 6.92, "r²SCAN": 5.09}, "barrier_on_the_curves_eV": {"HSE06": "over 2.5", "DD-r²SCAN": "over 2.5", "HISS": "over 2.5", "r²SCAN": "over 2.5"}, "Marcus's_barrier_eV": {"HSE06": "over 2.5", "DD-r²SCAN": "over 2.5", "HISS": "over 2.5", "r²SCAN": "over 2.5"}, "emitted_light_eV": {"HSE06": 4.87, "DD-r²SCAN": 6.78, "HISS": 5.68, "r²SCAN": 3.89}, "its_width_at_0_K_eV": {"HSE06": 0.58, "DD-r²SCAN": 0.56, "HISS": 0.55, "r²SCAN": 0.54}, "absorbed_light_that_frees_the_carrier_eV": {"HSE06": 7.39, "DD-r²SCAN": 9.44, "HISS": 8.42, "r²SCAN": 6.53}, "doubts_on_the_cross_section": "In HSE06 the capture releases over three times its relaxation energy, where one vibration gives far too little, and other routes usually take over. An attractive centre often captures much faster through its hydrogen-like states.", "direct_multiphonon_cross_section_at_300_K_cm²": {"HSE06": "under 1e-24", "DD-r²SCAN": "under 1e-24", "HISS": "under 1e-24"}, "in_HSE06": {"coupling_eV_per_u½Å": 0.028, "coupling_taken_at": "Zr_Si–Cu_i(0)", "Sommerfeld_factor_at_300_K": 63.0}}, "agreement_between_methods": {"the_level_lies": {"in the gap's upper half": "HSE06, DD-r²SCAN, HISS and r²SCAN"}, "the_lower_barrier_on_the_curves_is": {"the electron's": "HSE06, DD-r²SCAN, HISS and r²SCAN"}, "the_electron's_capture_is": {"inverted": "HSE06, DD-r²SCAN, HISS and r²SCAN"}, "the_hole's_capture_is": {"inverted": "HSE06, DD-r²SCAN, HISS and r²SCAN"}, "range_of_λ_among_the_hybrids_as_percent_of_its_mean": 9}, "atoms_in_HSE06": {"orbital_that_takes_the_carrier": "By Löwdin's projections at x = 0.5 and one k-point, which can make like atoms differ, it has 44% on Cu1 (mostly s) and 33% on Zr1 (mostly d), and 1% on the half of the atoms that is furthest from the defect.", "bonds_and_near_distances_that_change_most_Å_from_0_to_-1": ["O4–Cu1 2.448 → 2.863", "O5–Cu1 2.123 → 2.264", "Zr1–Cu1 2.610 → 2.518", "O6–Cu1 2.204 → 2.285", "O3–Zr1 1.990 → 2.029", "O1–Zr1 1.935 → 1.966"], "columns": "atom | place at x = 0, in Å from the defect's middle | move to x = 1, in Å | moments at x = 0 and 1, in μB | Bader charges likewise", "nearest_atoms": ["Zr1 | -1.30 0.00 -0.07 | 0.09 -0.01 0.03 | 0.29 0.00 | 2.54 2.46", "Cu1 | 1.30 0.00 0.07 | 0.00 -0.06 -0.09 | 0.34 0.00 | 0.28 -0.24", "O1 | -2.33 1.45 0.69 | 0.11 0.08 -0.04 | 0.01 0.00 | -1.51 -1.54", "O2 | -2.38 -1.45 -0.78 | 0.07 -0.04 0.02 | 0.01 0.00 | -1.51 -1.53", "O3 | -0.54 0.76 -1.75 | -0.21 0.05 -0.10 | 0.08 0.00 | -1.53 -1.57", "O4 | -0.46 -0.82 1.55 | -0.34 -0.06 0.19 | 0.10 0.00 | -1.53 -1.57", "O5 | 3.05 1.06 0.66 | 0.10 0.00 0.01 | 0.02 0.00 | -1.66 -1.69", "O6 | 3.04 -1.13 -0.68 | 0.14 -0.03 -0.02 | 0.02 0.00 | -1.67 -1.69", "O7 | -3.05 -1.96 2.40 | -0.07 -0.14 0.09 | 0.00 0.00 | -1.68 -1.68"]}, "curves_in_HSE06": {"columns": "x | Q in u½Å | the cell's energy in eV above its own minimum, of Zr_Si–Cu_i(0) | of Zr_Si–Cu_i(-1). Brackets mark a point that the curve leaves out, as one charge's electrons are changing their state there or before it, and a dash one that wasn't obtained.", "points": ["-1.62 | -5.98 | 2.618 | –", "-1.19 | -4.40 | 1.400 | (3.643)", "-0.79 | -2.91 | 0.606 | (2.683)", "-0.39 | -1.45 | 0.148 | 1.777", "0.00 | 0.00 | 0.000 | 0.966", "0.25 | 0.92 | 0.058 | 0.555", "0.50 | 1.84 | 0.227 | 0.251", "0.75 | 2.77 | 0.504 | 0.064", "1.00 | 3.69 | 0.887 | 0.000", "1.37 | 5.06 | 1.662 | 0.148", "1.75 | 6.44 | 2.705 | 0.614", "2.11 | 7.80 | 4.018 | 1.415", "2.49 | 9.18 | 5.677 | 2.612"]}, "repeats": {"HSE06_in_72_sites_at_one_k_point": {"note": "An atom ended 0.7 Å from its start.", "level_above_valence_band_eV": 6.02, "distance_u½Å": 10.04, "relaxation_energies_eV": [1.89, 1.57], "barriers_eV": {"electron": 0.03, "hole": "over 2.5"}, "sum_of_that_cell's_own_two_relaxation_energies_at_those_structures_eV": {"HSE06 in our DFT code": 2.62, "HSE06 in VASP 6.6.1, at 600 eV": 2.621}}}, "host_crystal": {"primitive_cell_Å": ["4.9192 0.0000 0.0000", "-2.4596 4.2602 0.0000", "0.0000 0.0000 5.4160"], "supercell_matrix": [[-2, 1, 0], [-2, -3, 0], [2, 1, 2]], "nearest_image_Å": 13, "means_over_directions_in_r²SCAN": {"optical_permittivity": 2.4, "static_permittivity": 4.5, "mean_longitudinal_optical_phonon_meV": 124}, "masses_of_one_band_and_valley_in_HSE06": {"electron": {"density_of_states": 0.49, "harmonic_mean": 0.49}, "hole": {"density_of_states": 4.2, "harmonic_mean": 3.0}}}, "notes_on_the_results": {"notes_with_values_in_HSE06_unless_they_name_another_method": ["Zr_Si–Cu_i(0) is never the lowest charge (a negative U), by at least 0.51 eV: +1 and -1 are equal at 5.57 eV from the valence band's edge.", "This Zr_Si–Cu_i(-1) lies 1.04 eV above the lowest that was found at that charge, and so is metastable. The level between the two charges' lowest states is at 5.06 eV from the valence band's edge.", "In r²SCAN an atom ended over 0.25 Å from its start, so the values are for another structure than HSE06's.", "A level that involves a strongly relaxed state can depend on the cell. "]}, "run_times": ["HSE06 relaxation and search for lower electronic states in our DFT code, 4 runs (145 atoms): 20 to 31 s each on one H100.", "HSE06 in our DFT code: both charges' relaxations, the points of both curves, and the searches for lower electronic states, 2 runs (73 to 145 atoms): 139 to 153 s each on one H100.", "HSE06 relaxation of the perfect supercell, and band edges in the primitive cell, in our DFT code, 2 runs (72 to 144 atoms): 14 to 15 s each on one H200.", "HSE06 electron–phonon couplings with the band edges in our DFT code (145 atoms): 108 s on one H100.", "DD-r²SCAN in our DFT code: both charges' relaxations, the points of both curves, and the searches for lower electronic states (145 atoms): 236 s on one H100.", "DD-r²SCAN relaxation of the perfect supercell, and band edges in the primitive cell, in our DFT code (144 atoms): 14 s on one H200.", "HISS in our DFT code: both charges' relaxations, the points of both curves, and the searches for lower electronic states (145 atoms): 255 s on one H100.", "HISS relaxation of the perfect supercell, and band edges in the primitive cell, in our DFT code (144 atoms): 24 s on one H200.", "r²SCAN in our DFT code: both charges' relaxations, the points of both curves, and the searches for lower electronic states (145 atoms): 623 s on 32 vCPUs (Intel Xeon 6975P-C).", "r²SCAN relaxation of the perfect supercell, and band edges in the primitive cell, in our DFT code (144 atoms): 10 s on 32 vCPUs (AMD EPYC)."]}